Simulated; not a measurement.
{"material": "amorphous Si₅₀Ca₂₇B₁₄Y₉ oxynitride with 39% N", "nominal_atomic_percent": {"B": 5.95, "Ca": 11.48, "N": 22.41, "O": 35.06, "Si": 21.26, "Y": 3.83}, "how_its_cells_were_made": "The learned potential PET-MAD-S 1.6 cooled 6 melts of about 99 atoms (starting temperature 3700 to 4500 K) at 100 to 120 K/ps, with its pressure corrected to DFT's, to 45% of their starting temperature, and then to 300 K in a few ps. VASP, in r²SCAN+rVV10 without spin, then relaxed each glass's atoms and volume at 0 K. Springs kept the hot anions from pairing. So fast a quench leaves more disorder than a real glass has, and the composition may really crystallise or unmix.", "cell": "Number 3 of 6. One cell's values scatter about the glass's.", "atoms_in_the_cell": {"B": 6, "Ca": 11, "N": 22, "O": 35, "Si": 21, "Y": 4}, "structure": {"method": "A learned potential's quench, last relaxed in r²SCAN+rVV10 by our DFT code.", "cubic_cell_side_angstrom": 10.781, "positions_angstrom": {"B": [[6.12, 6.32, 9.84], [4.71, 9.46, 6.48], [7.1, 1.81, 10.59], [10.49, 5.11, 3.03], [10.1, 6.12, 10.0], [1.58, 10.77, 4.79]], "Ca": [[4.94, 9.27, 3.21], [9.15, 1.02, 8.39], [3.38, 7.75, 8.6], [0.57, 2.36, 4.95], [9.12, 3.87, 0.46], [3.91, 1.08, 6.94], [6.36, 9.23, 9.38], [10.38, 9.22, 3.58], [1.18, 2.87, 8.62], [4.35, 5.96, 1.13], [7.08, 0.59, 5.16]], "N": [[2.04, 6.13, 0.79], [10.09, 6.84, 0.44], [6.77, 2.73, 9.56], [6.71, 5.39, 0.03], [9.19, 4.77, 2.56], [0.1, 10.56, 9.68], [6.84, 0.12, 2.44], [7.63, 2.46, 3.76], [0.96, 8.75, 1.6], [2.63, 4.1, 6.5], [8.13, 6.59, 6.41], [7.77, 8.78, 0.59], [7.73, 4.14, 7.4], [2.14, 5.73, 8.73], [10.26, 8.16, 6.94], [10.6, 5.24, 7.01], [7.91, 9.31, 5.65], [1.53, 9.31, 5.22], [7.08, 2.59, 1.03], [1.95, 6.66, 5.94], [10.23, 10.64, 6.65], [4.51, 5.04, 3.57]], "O": [[10.76, 4.91, 9.94], [7.34, 0.47, 10.5], [2.57, 9.63, 10.33], [5.1, 2.22, 2.76], [1.29, 0.69, 1.04], [7.13, 1.44, 7.22], [0.71, 0.38, 3.83], [0.53, 4.25, 3.68], [1.75, 9.38, 7.91], [2.24, 0.9, 5.55], [9.44, 0.01, 1.22], [8.35, 9.52, 8.39], [10.15, 2.67, 7.26], [5.13, 7.23, 10.14], [8.55, 7.64, 3.72], [6.53, 6.43, 8.52], [2.45, 1.04, 8.77], [3.93, 8.32, 6.33], [0.32, 6.43, 2.87], [5.4, 5.3, 6.47], [4.69, 2.94, 5.27], [6.11, 7.35, 4.87], [9.21, 3.91, 5.15], [5.83, 7.05, 2.44], [3.42, 10.44, 1.89], [5.0, 10.28, 5.43], [7.11, 5.19, 3.92], [3.23, 7.67, 3.81], [4.61, 3.68, 0.43], [2.02, 3.56, 10.61], [4.89, 9.8, 7.8], [2.83, 3.14, 3.19], [5.05, 3.12, 7.69], [10.12, 2.12, 10.46], [9.39, 6.67, 8.93]], "Si": [[6.9, 5.63, 7.14], [9.03, 9.43, 6.87], [7.72, 7.74, 5.12], [9.4, 4.0, 6.75], [5.78, 6.12, 3.8], [9.67, 6.64, 7.24], [8.26, 4.0, 3.81], [2.67, 8.01, 5.29], [6.73, 1.82, 2.53], [0.77, 7.09, 1.37], [6.17, 3.78, 0.07], [1.71, 10.45, 9.17], [6.69, 2.82, 7.87], [1.7, 5.13, 10.26], [0.62, 9.42, 6.68], [1.68, 5.47, 7.09], [7.78, 10.34, 1.16], [4.36, 3.35, 3.71], [10.6, 0.72, 0.27], [2.09, 9.91, 1.16], [4.32, 4.03, 6.49]], "Y": [[7.96, 6.81, 1.79], [9.61, 8.75, 10.11], [2.28, 5.5, 3.97], [3.1, 2.2, 1.25]]}}, "density": {"method": "The volume that VASP's r²SCAN+rVV10 gave after the learned potential's quench.", "known_error": "It was 4% from the measured density (root mean square) in 45 oxide glasses and dense films.", "g_per_cm3": 3.07}, "thermal_conductivity": {"method": "Calculated by the harmonic theory of Allen and Feldman, in r²SCAN+rVV10 without spin, by our plane-wave PAW DFT code. That relaxed the cell's atoms again at its volume, to 0.003 eV/Å, and found its force constants by perturbation theory, at 500 eV and Γ. They were interpolated to 4×4×4 wavevectors, with the long-ranged forces of the Born charges. A mode's diffusivity sums its couplings to the others by the heat flux, and we gave that sum's delta function a Gaussian's standard deviation of 1.5 meV, which is four spacings of the lower half of the modes. The modes have Bose–Einstein statistics, and the structure is frozen at every temperature. Anharmonicity, the long free paths of sound waves, any electrons' heat and a film's interfaces are left out.", "known_error": "It usually reads low, and it failed its check on films. For about 55 bulk oxide glasses at room temperature, it gave a median 0.8 of the measured value, and 0.65 to 1.1 for eight in ten. About a quarter of those were measured as diffusivities, which we multiplied by our own heat capacities. For 19 oxide and nitride films the median was 0.8 too, but that range was 0.5 to 1.6, and it predicted the changes between one laboratory's films no better than assuming none. In–Zn and In–Ga–Zn oxides read 0.45 to 0.75, and no oxide of Hf or Zr could be checked. Other temperatures are nearly unchecked, and the cold values can be much lower still, as Si₃N₄'s was at 100 K.", "cautions": ["Some of these results are doubtful; see the notes after them."], "at_300_k_w_per_m_k": 0.81, "along_x_y_and_z_at_300_k_w_per_m_k": [0.796, 0.807, 0.826], "by_temperature_w_per_m_k": {"100 K": 0.433, "150 K": 0.587, "200 K": 0.688, "250 K": 0.758, "300 K": 0.81, "400 K": 0.878, "500 K": 0.919, "600 K": 0.945}, "notes_on_the_results": {"cautions": ["In this cell, some interpolated modes away from Γ are imaginary, and are left out."]}}, "dielectric_response": {"method": "Perturbation theory in r²SCAN+rVV10 by our DFT code, on a shifted 2×2×2 mesh, with the ions' part from the harmonic modes at Γ. One soft mode can dominate that part in a cell.", "known_error": "These weren't themselves checked against measurements. In 356 oxide cells both constants were a median 2% above those of a method in VASP, whose static constant erred by about 25% against measured oxides. That one was 1.6 to 1.8 times too high for five of nine films with much La or Zr, and only 0.4 to 0.6 of the four highest measured constants, those of Nb₂O₅, SrTa₂O₆, LaLuO₃ and a bismuth borate.", "electronic_dielectric_constant": 3.28, "static_dielectric_constant": 11.5, "mean_born_charges_e": {"B": 1.99, "Ca": 2.44, "N": -2.28, "O": -1.94, "Si": 3.1, "Y": 3.51}}, "run_times": ["r²SCAN+rVV10 relaxation, perturbation theory with a field and Allen–Feldman sums in our DFT code (99 atoms): 464 s on 16 vCPUs (AMD EPYC)."]}